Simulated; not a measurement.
{"formula": "Sr2Fe2O5", "space_group": "Pbam", "property": "band gap", "method": {"name": "HSE06, without phonons or spin–orbit coupling", "program": "dft", "known_error": "In our tests on 44 magnetic insulators of 3d metals, HSE06 missed the measured gap, mostly an edge of absorption, by 0.7 eV on average, and was usually too wide."}, "notes": ["Whether the gap is direct is judged in the zone of the magnetic cell, which is twice as large as the crystal's primitive cell and folds its bands.", "Excitations within a partly filled d shell can absorb light far below this gap.", "The remaining notes are on the crystal's structure and ground state.", "r²SCAN+U can choose the wrong magnetic order, or give one to a crystal that really has none."], "structure": {"cell": {"a": 5.613, "b": 11.023, "c": 3.774}, "sites": [["Sr", "4g", 0.2212, 0.1281, 0], ["Fe", "4h", 0.25, 0.8697, 0.5], ["O", "2b", 0, 0, 0.5], ["O", "4g", 0.1891, 0.4018, 0], ["O", "4h", 0.0397, 0.7363, 0.5]], "relaxed_in": "r²SCAN+U (U = 2.5 eV on Fe)", "starting_structure": "a guess, made by putting other elements into another crystal's structure, and relaxing or resizing it with learned potentials"}, "values": {"band_gap_eV": 3.79, "gap_type": "indirect", "least_direct_gap_eV": 3.83, "sizes_of_the_largest_moments_within_atomic_spheres_μB": {"Fe": 3.78}}, "measured": ["Measured on Sr2Fe2O5 (Ima2): band gap 2.0 eV (film, optical transmission edge).", "Measured on Sr2Fe2O5 (Pnma): ordered moment 4.5 μB (for Fe, 77 K)."], "ground_state": {"method": "r²SCAN+U", "program": "dft", "energy_above_hull_meV_per_atom": 9, "band_gap_eV": 2.75, "magnetic_order": "antiferromagnetic"}, "notes_on_the_results": {"notes": ["The remaining notes are on the crystal's structure and ground state.", "The crystal lies 9 meV per atom above another structure of this formula, one from the Materials Project in space group Pbcm."]}, "run_times": {"this_property": ["HSE06 single point with band energies (36 atoms, 18 k-points, bands at 9 k-points, spin-polarised): 72 s on 32 vCPUs (Intel Xeon)."]}}